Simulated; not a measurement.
{"formula": "K2Zn2Be2Si3O11", "space_group": "Imma", "property": "dielectric response", "method": {"name": "r²SCAN perturbation theory, at 0 K", "program": "dft", "known_error": "In our tests against measurements, in r²SCAN, electronic permittivities of main-group and closed-shell compounds were typically 4% too high (65 crystals), and static ones under 20 were 4% off (85, mostly measured at room temperature)."}, "notes": ["The indices and the reflectance, at normal incidence, hold well below the gap and above the vibrations, and the polarisability is by Clausius and Mossotti's relation. A single permittivity is a mean over directions, and the single index and the reflectance follow from the mean electronic permittivity. The principal indices are listed lowest first, and the birefringence is their spread.", "Tensors have x along a and y in the plane of a and b, and a Born tensor is that of the atom at its site's listed position, with a row for each direction of the field. An element's sites are numbered in the structure's order.", "The listed frequencies are harmonic, at Γ and transverse, with each degenerate set given once. Stability away from Γ wasn't calculated.", "The remaining notes are on the crystal's structure and ground state.", "The gap in r²SCAN is typically 20 to 30% too narrow, by our tests."], "structure": {"cell": {"a": 6.754, "b": 9.63, "c": 14.974}, "sites": [["K", "4e", 0, 0.25, 0.0507], ["K", "4e", 0, 0.25, 0.6377], ["Zn", "8g", 0.25, 0.0995, 0.25], ["Be", "8f", 0.3255, 0, 0], ["Si", "4e", 0, 0.25, 0.4022], ["Si", "8h", 0, 0.0901, 0.8657], ["O", "4e", 0, 0.25, 0.8259], ["O", "8h", 0, 0.0092, 0.2243], ["O", "8h", 0, 0.1115, 0.464], ["O", "8i", 0.1974, 0.25, 0.3391], ["O", "16j", 0.1995, 0.0652, 0.9209]], "relaxed_in": "r²SCAN", "starting_structure": "a measured one from the Crystallography Open Database"}, "values": {"static_permittivity": 7.04, "electronic_permittivity": 2.69, "ionic_permittivity": 4.35, "refractive_index": 1.64, "principal_refractive_indices": [1.634, 1.638, 1.65], "birefringence": 0.016, "reflectance_below_the_gap": 0.059, "electronic_polarisability_Å3_per_formula_unit": 21.0, "static_permittivity_tensor": [[6.26, 0, 0], [0, 7.93, 0], [0, 0, 6.94]], "electronic_permittivity_tensor": [[2.72, 0, 0], [0, 2.68, 0], [0, 0, 2.67]], "born_charges_e": [{"site": "K1", "mean": 1.19, "tensor": [[1.18, 0, 0], [0, 1.18, 0], [0, 0, 1.2]]}, {"site": "K2", "mean": 1.22}, {"site": "Zn", "mean": 2.04, "tensor": [[2.2, 0, 0.03], [0, 1.99, 0], [0.19, 0, 1.93]]}, {"site": "Be", "mean": 2.0, "tensor": [[2.22, 0, 0], [0, 1.76, 0.01], [0, -0.01, 2.02]]}, {"site": "Si1", "mean": 3.12, "tensor": [[3.07, 0, 0], [0, 2.98, 0], [0, 0, 3.3]]}, {"site": "Si2", "mean": 3.02, "tensor": [[2.81, 0, 0], [0, 3.35, 0.09], [0, 0.2, 2.91]]}, {"site": "O1", "mean": -1.79, "tensor": [[-1.05, 0, 0], [0, -3.02, 0], [0, 0, -1.31]]}, {"site": "O2", "mean": -1.77, "tensor": [[-1.88, 0, 0], [0, -1.68, -0.66], [0, -0.55, -1.76]]}, {"site": "O3", "mean": -1.87, "tensor": [[-1.74, 0, 0], [0, -2.17, 0.69], [0, 0.73, -1.68]]}, {"site": "O4", "mean": -1.77, "tensor": [[-1.84, 0, 0.51], [0, -1.56, 0], [0.47, 0, -1.93]]}, {"site": "O5", "mean": -1.76, "tensor": [[-1.99, 0.21, -0.57], [0.23, -1.43, 0.13], [-0.55, 0.13, -1.84]]}], "infrared_active_frequencies_cm-1": [86, 94, 112, 116, 118, 122, 134, 145, 155, 155, 164, 169, 228, 233, 246, 252, 280, 286, 293, 319, 335, 352, 390, 410, 436, 453, 459, 461, 503, 526, 539, 595, 627, 676, 705, 725, 745, 792, 873, 888, 898, 911, 921, 928, 984, 1056, 1057, 1084], "permittivity_that_each_adds": [0.43, 0.04, 0.27, 0.15, 0.0, 0.0, 0.0, 0.27, 0.34, 0.49, 0.34, 0.0, 0.02, 0.09, 0.01, 0.05, 0.05, 0.04, 0.0, 0.0, 0.01, 0.01, 0.01, 0.08, 0.17, 0.08, 0.0, 0.05, 0.23, 0.04, 0.07, 0.24, 0.1, 0.0, 0.05, 0.08, 0.0, 0.02, 0.09, 0.07, 0.11, 0.0, 0.05, 0.01, 0.05, 0.07, 0.0, 0.07], "other_optical_frequencies_cm-1": [50, 66, 79, 96, 107, 108, 115, 118, 121, 127, 127, 137, 139, 147, 161, 164, 173, 185, 200, 215, 225, 226, 253, 256, 260, 293, 311, 340, 343, 353, 353, 382, 392, 400, 428, 429, 431, 453, 461, 469, 495, 501, 512, 512, 515, 525, 552, 563, 582, 597, 600, 657, 709, 759, 782, 790, 799, 863, 901, 924, 951, 973, 1000, 1020, 1040, 1042, 1079, 1100, 1101], "highest_polar_longitudinal_frequency_cm-1": 1145}, "ground_state": {"method": "r²SCAN", "program": "dft", "energy_above_hull_meV_per_atom": 0, "magnetic_order": "none"}, "notes_on_the_results": {"notes": ["Of the 4.35 that the ions add to the mean permittivity, 0.49 comes from the vibration at 155 cm⁻¹ (kinetic energy 35% Zn, 30% O, 21% K and 13% Si) and 0.43 from that at 86 cm⁻¹ (85% K). The polar vibrations' mean frequency, weighted by what each adds and taken over inverse squares, is 163 cm⁻¹.", "The lowest optical vibration's kinetic energy is 64% O and 32% K, and the highest one's 72% O and 21% Si.", "The structure's symmetry forbids piezoelectricity."]}, "run_times": {"this_property": ["r²SCAN DFPT Γ-point phonons, permittivity and Born charges with their ground state (40 atoms, 24 k-points, further k-points of its own for the field's response): 58 s on 16 vCPUs (AMD EPYC)."]}}